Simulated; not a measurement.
{"material": "amorphous La₆₂Hf₃₈ oxynitride with 10% N", "nominal_atomic_percent": {"Hf": 14.56, "La": 23.76, "N": 6.17, "O": 55.51}, "how_its_cells_were_made": "The learned potential PET-MAD-S 1.6 cooled 6 melts of about 101 atoms (starting temperature 4200 to 4500 K) at 93 to 98 K/ps, with its pressure corrected to DFT's, to 45% of their starting temperature, and then to 300 K in a few ps. VASP, in r²SCAN+rVV10 without spin, then relaxed each glass's atoms and volume at 0 K. Springs kept the hot anions from pairing. So fast a quench leaves more disorder than a real glass has, and the composition may really crystallise or unmix.", "cell": "Number 2 of 6. One cell's values scatter about the glass's.", "atoms_in_the_cell": {"Hf": 14, "La": 24, "N": 6, "O": 55}, "structure": {"method": "A learned potential's quench, last relaxed in r²SCAN+rVV10 by our DFT code.", "cubic_cell_side_angstrom": 11.568, "positions_angstrom": {"Hf": [[5.52, 2.54, 2.81], [11.35, 11.41, 2.54], [8.58, 7.22, 6.73], [2.83, 7.29, 9.72], [3.74, 4.4, 8.07], [8.46, 1.69, 3.99], [8.71, 1.15, 7.11], [8.13, 4.53, 2.3], [0.28, 1.07, 9.73], [1.47, 6.14, 1.34], [9.63, 9.73, 5.06], [10.38, 6.48, 10.04], [1.19, 4.57, 9.94], [6.53, 6.71, 9.31]], "La": [[3.12, 5.25, 4.28], [5.48, 9.46, 11.18], [9.27, 10.05, 9.31], [11.0, 3.14, 0.87], [5.37, 1.61, 9.26], [5.67, 6.9, 2.31], [6.27, 10.56, 3.72], [2.93, 10.63, 9.03], [2.89, 0.86, 1.02], [6.52, 10.11, 7.27], [8.79, 8.77, 1.35], [0.6, 9.39, 11.44], [10.55, 6.27, 3.83], [0.25, 0.24, 6.53], [8.27, 3.65, 9.9], [4.8, 4.51, 11.38], [10.38, 4.12, 7.07], [0.32, 2.92, 4.07], [3.95, 1.26, 5.7], [6.48, 4.38, 5.91], [1.82, 8.87, 3.53], [0.83, 6.99, 7.1], [4.51, 7.59, 6.45], [8.29, 0.78, 0.55]], "N": [[11.52, 10.47, 4.36], [0.38, 7.64, 2.16], [7.39, 3.35, 3.85], [1.75, 4.81, 8.03], [9.55, 10.81, 6.76], [0.81, 7.01, 9.65]], "O": [[6.83, 2.13, 10.94], [7.05, 1.05, 2.56], [10.7, 4.39, 9.48], [1.06, 2.71, 10.73], [10.54, 1.64, 8.06], [6.25, 9.12, 1.9], [2.35, 7.33, 5.24], [11.48, 5.41, 0.1], [0.89, 1.56, 2.16], [9.98, 2.02, 5.42], [1.55, 0.0, 10.91], [6.69, 6.45, 7.21], [0.25, 4.98, 5.36], [4.58, 3.28, 4.38], [6.2, 4.62, 9.42], [8.34, 6.04, 10.1], [4.55, 0.74, 3.35], [10.03, 4.19, 2.99], [4.64, 11.53, 7.69], [4.33, 6.21, 8.86], [5.27, 6.45, 4.41], [11.46, 10.58, 9.27], [4.94, 9.79, 5.44], [4.21, 2.74, 1.31], [7.56, 0.35, 8.54], [7.77, 10.18, 11.25], [7.79, 8.76, 5.61], [10.04, 8.27, 10.92], [8.16, 3.13, 7.45], [8.82, 5.5, 5.7], [8.7, 10.27, 3.34], [8.71, 3.56, 0.7], [1.73, 1.69, 5.35], [10.4, 10.51, 1.04], [8.33, 6.54, 2.44], [4.14, 5.27, 6.32], [2.65, 8.38, 7.99], [4.83, 2.84, 7.22], [1.72, 0.85, 8.23], [6.11, 4.55, 1.84], [9.89, 1.36, 2.56], [5.73, 6.99, 11.22], [7.4, 0.73, 5.48], [5.48, 8.69, 8.92], [1.56, 10.51, 1.91], [1.23, 4.66, 2.59], [10.15, 1.44, 10.86], [3.21, 6.72, 2.29], [2.61, 5.65, 11.15], [2.98, 8.85, 10.9], [10.15, 6.51, 7.95], [4.41, 11.51, 10.74], [10.37, 7.91, 5.61], [3.64, 3.31, 9.79], [8.07, 8.27, 8.45]]}}, "density": {"method": "The volume that VASP's r²SCAN+rVV10 gave after the learned potential's quench.", "known_error": "It was 4% from the measured density (root mean square) in 45 oxide glasses and dense films.", "g_per_cm3": 7.29}, "thermal_conductivity": {"method": "Calculated by the harmonic theory of Allen and Feldman, in r²SCAN+rVV10 without spin, by our plane-wave PAW DFT code. That relaxed the cell's atoms again at its volume, to 0.003 eV/Å, and found its force constants by perturbation theory, at 500 eV and Γ. They were interpolated to 4×4×4 wavevectors, with the long-ranged forces of the Born charges. A mode's diffusivity sums its couplings to the others by the heat flux, and we gave that sum's delta function a Gaussian's standard deviation of 0.9 meV, which is four spacings of the lower half of the modes. The modes have Bose–Einstein statistics, and the structure is frozen at every temperature. Anharmonicity, the long free paths of sound waves, any electrons' heat and a film's interfaces are left out.", "known_error": "It usually reads low, and it failed its check on films. For about 55 bulk oxide glasses at room temperature, it gave a median 0.8 of the measured value, and 0.65 to 1.1 for eight in ten. About a quarter of those were measured as diffusivities, which we multiplied by our own heat capacities. For 19 oxide and nitride films the median was 0.8 too, but that range was 0.5 to 1.6, and it predicted the changes between one laboratory's films no better than assuming none. In–Zn and In–Ga–Zn oxides read 0.45 to 0.75, and no oxide of Hf or Zr could be checked. Other temperatures are nearly unchecked, and the cold values can be much lower still, as Si₃N₄'s was at 100 K.", "at_300_k_w_per_m_k": 0.719, "along_x_y_and_z_at_300_k_w_per_m_k": [0.72, 0.707, 0.729], "by_temperature_w_per_m_k": {"100 K": 0.4, "150 K": 0.529, "200 K": 0.618, "250 K": 0.678, "300 K": 0.719, "400 K": 0.767, "500 K": 0.793, "600 K": 0.808}}, "dielectric_response": {"method": "Perturbation theory in r²SCAN+rVV10 by our DFT code, on a shifted 2×2×2 mesh, with the ions' part from the harmonic modes at Γ. One soft mode can dominate that part in a cell.", "known_error": "These weren't themselves checked against measurements. In 356 oxide cells both constants were a median 2% above those of a method in VASP, whose static constant erred by about 25% against measured oxides. That one was 1.6 to 1.8 times too high for five of nine films with much La or Zr, and only 0.4 to 0.6 of the four highest measured constants, those of Nb₂O₅, SrTa₂O₆, LaLuO₃ and a bismuth borate.", "electronic_dielectric_constant": 4.48, "static_dielectric_constant": 22.1, "mean_born_charges_e": {"Hf": 4.48, "La": 4.13, "N": -2.99, "O": -2.62}}, "run_times": ["r²SCAN+rVV10 relaxation, perturbation theory with a field and Allen–Feldman sums in our DFT code (99 atoms): 912 s on 16 vCPUs (AMD EPYC)."]}